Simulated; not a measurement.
{"formula": "MnAlGe", "space_group": "Pnma", "property": "band gap", "method": {"name": "HSE06, without phonons or spin–orbit coupling", "program": "dft", "known_error": "In our tests HSE06 closed several narrow gaps, of up to 0.3 eV, and an optical one of 0.75 eV. A zero can also be false where the real crystal has a lower symmetry."}, "notes": ["The remaining notes are on the crystal's structure and ground state.", "r²SCAN can give a metal moments that are too large, or that the real one lacks, and can choose the wrong order.", "r²SCAN's large moments on Mn made several metals' volumes over 5% too large in our tests."], "caution": "The crystal's structure or ground state is in some doubt; see the notes after the results.", "structure": {"cell": {"a": 5.808, "b": 3.643, "c": 8.214}, "sites": [["Mn", "4c", 0.1203, 0.25, 0.2448], ["Al", "4c", 0.1298, 0.25, 0.5813], ["Ge", "4c", 0.1421, 0.25, 0.9018]], "relaxed_in": "r²SCAN", "starting_structure": "a calculated one from the Alexandria database"}, "values": {"band_gap_eV": 0.0}, "measured": ["Measured on MnAlGe (P4/nmm): band gap 0 eV (metallic, no gap)."], "ground_state": {"method": "r²SCAN", "program": "dft", "energy_above_hull_meV_per_atom": 136, "band_gap_eV": 0.0, "magnetic_order": "antiferromagnetic"}, "notes_on_the_results": {"notes": ["The remaining notes are on the crystal's structure and ground state.", "Another structure of this formula, a measured one (COD 9008318) in space group P4/nmm, lies 117 meV per atom below the crystal."]}, "run_times": {"this_property": ["HSE06 single point with band energies (12 atoms, 108 k-points, bands at 8 k-points, spin-polarised): 8.1 min on 16 vCPUs (AMD EPYC).", "HSE06 single point (12 atoms, 108 k-points, spin-polarised): 3.1 min on 16 vCPUs (AMD EPYC).", "Together these used 3.0 vCPU-hours."]}}